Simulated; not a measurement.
{"step": "Mo(CH3C(CH2)(CH3)N)* → Mo* + CH3C(CH2)(CH3)N*", "face": "tetragonal MoSi₂(112)", "about": "Part of a network of reactions for the thermal atomic layer deposition of MoSi2 on itself. The slab was cut from the crystal at rev-vdW-DF2's lattice (a = 3.215, c = 7.867 Å), and is 8.3 Å thick, with its lowest 57% of atoms held and Si outermost. In rev-vdW-DF2 it had the lowest surface energy of 19 endings of 9 low-index faces that aren't polar, each in its smallest cell, at chemical potentials midway between those of the film's equilibria with its two neighbouring solids. In rev-vdW-DF2's tests of this slab with Cl, CO and an adatom, a finer k-mesh than the energies' moved an energy of adsorption by up to 0.02 eV (1.8%), a wider cell (where the site was the same) by 0.03 eV (2.3%), and more held layers by 0.09 eV (7.4%), where the percentages are of those energies' mean size. Its outer atoms shift off their symmetric places, in patterns that lie within 0.02 eV a cell of one another. The film is taken to be this form of the crystal, though it may grow in another, or be amorphous.", "method": "Plane-wave PAW DFT in our DFT code. rev-vdW-DF2 made the structures and vibrations, from starts that learned potentials proposed, and r²SCAN+rVV10, optB88-vdW and RPBE are single points on those structures. optB88-vdW is close kin to rev-vdW-DF2, so their agreement shows little, and RPBE has no dispersion, so it binds large fragments too weakly. A star marks what is adsorbed. Each fragment is alone in its cell on a clean face, where a film that grows is crowded and rough. Energies are electronic, with no zero-point energy unless they say so. The slab is Mo24Si60, with its lowest 48 atoms held, in a cell of 1.24 nm² by 25 Å, with a dipole correction. Its k-mesh is 2×2 shifted for structures and 3×3 for energies, which are extrapolated from a Gaussian smearing of 0.2 eV. Each energy had a search for lower electronic states. rev-vdW-DF2's also tested for a magnet, and the other methods have spin only where it found one. Wavenumbers are with the slab held still, so by the reduced mass the stretch of a bond to one of its atoms is too low, by up to about half where that atom is much the lighter. Reactants and products are each at their lowest found, and apart, from runs that aren't among those timed here. Atoms count as bonded within 1.22 times the sum of their covalent radii plus 0.1 Å, and hollows of different stacking aren't told apart.", "search": "The learned potential PET-MAD began 18 scans and 40 guesses with the bonds half made, and refined the lowest, which it also tried at 24 other places. Another learned potential climbed from 32 copies of the lowest tops. DFT tried 2 of the lowest paths, and a lower one may exist. Moves between sites and conformers are taken to be faster than the step. One calculator jumped between all these structures, which is the likely cause of any warning on its trajectory's energy.", "known_errors": ["Against 15 barriers of small molecules on Ru, Rh, Ir and NiAl, derived from measurements (three are those of functionals that match molecular beams, one of them RPBE), the mean absolute error was 0.41 eV (46% of the mean size) in rev-vdW-DF2, 0.50 (55%) in r²SCAN+rVV10, 0.35 (39%) in optB88-vdW and 0.16 (18%) in RPBE. On average rev-vdW-DF2 put the 7 from the gas 0.56 eV (77%) too low, the 5 splittings on the surface 0.29 eV (31%) too low and the 3 recombinations 0.28 eV (22%) too high. In rev-vdW-DF2, 29 differences between them of over 0.2 eV (0.87 on average) were 58% off, and 86% had the right sign. So rev-vdW-DF2 missed our pass mark (0.2 eV and 25%, with differences under 50% off and 85% right in sign). RPBE met it. Trends between faces are barely tested. No measured case had a halogen, a precursor or a large ligand, or was on Mo or a silicide.", "In all 26 whole reactions that were checked against tabulated enthalpies (of metal halides, carbonyls and RuO₄), all four methods put the way from the gaseous precursor to the film too far uphill, by a mean 1.6 to 1.9 eV a molecule (47% to 57% of the mean size). Their spread doesn't show this error, and how it's shared among the steps is unknown.", "A random 162 steps were searched again on PET-MAD alone, about three times as hard and from another seed. In rev-vdW-DF2 its top was over 0.1 eV lower (about 14% of a typical barrier) in 24, and that much higher in 11. Only 10 of the lower ones were converged saddles that lead to the products, and those were at most 0.5 eV lower.", "As a test of the program alone, VASP made r²SCAN+rVV10 single points on the same structures for 1099 steps of smaller fragments without spin. Its barriers differed from our DFT code's by a mean 0.004 eV (0.6% of their mean size), and by at most 0.03."], "top_above_the_reactants_eV": {"rev-vdW-DF2": 0.88, "r²SCAN+rVV10": 0.69, "optB88-vdW": 0.87, "RPBE": 1.3, "range": "0.61 eV, 65% of their mean size (0.19 eV without RPBE)"}, "reaction_energy_eV": {"rev-vdW-DF2": -0.03, "r²SCAN+rVV10": -0.14, "optB88-vdW": -0.04, "RPBE": 0.33, "range": "0.47 eV, 348% of their mean size (0.11 eV without RPBE)", "signs": "differ, but only by RPBE's"}, "rates": {"about": "By transition-state theory, at kT/h over the highest in free energy of the top and the two sides, with no tunnelling, diffusion or count of equivalent paths. Where two fragments meet, a constant is per site, and is to be multiplied by both coverages. The adsorbate's atoms vibrate harmonically on a rigid slab, with imaginary modes and those under 50 cm⁻¹ raised to that, which understates the entropy of what is loosely bound.", "°C": [200, 300, 400], "forward": {"rev-vdW-DF2_zero_point_change_to_the_top_eV": -0.02, "rev-vdW-DF2_prefactor_over_the_top_at_300_°C_per_s": "1.3e+12", "log10_rate_constant_per_s": {"rev-vdW-DF2": [2.9, 4.5, 5.7], "r²SCAN+rVV10": [5.0, 6.2, 7.1], "optB88-vdW": [3.0, 4.6, 5.7], "RPBE": [-1.6, 0.8, 2.5], "range": [6.6, 5.4, 4.6], "range_without_RPBE": [2.1, 1.7, 1.4]}}, "backward": {"rev-vdW-DF2_zero_point_change_to_the_top_eV": -0.03, "rev-vdW-DF2_prefactor_over_the_top_at_300_°C_per_s": "4.5e+12", "log10_rate_constant_per_s": {"rev-vdW-DF2": [3.2, 4.9, 6.0], "r²SCAN+rVV10": [4.1, 5.6, 6.7], "optB88-vdW": [3.2, 4.9, 6.1], "RPBE": [2.5, 4.3, 5.6], "range": [1.6, 1.3, 1.1], "range_without_RPBE": [0.9, 0.7, 0.7]}}}, "in_rev-vdW-DF2": {"apart": {"Mo(CH3C(CH2)(CH3)N)*": "Mo to 2 Mo and 5 Si; C to 1 Si", "Mo*": "Mo to 2 Mo and 5 Si", "CH3C(CH2)(CH3)N*": "C to 1 Si; N to 1 Mo and 2 Si"}, "along_the_path": {"before": {"eV_against_the_top_on_the_structures_mesh": -0.02, "parting_Mo1–C10_Å": 2.87, "bonded": "Mo to 2 Mo and 5 Si; C to 1 Si; N to 1 Mo and 2 Si"}, "top": {"eV_against_the_top_on_the_structures_mesh": 0.0, "parting_Mo1–C10_Å": 3.31, "bonded": "Mo to 2 Mo and 5 Si; C to 1 Si; N to 1 Mo and 1 Si"}}, "at_the_top": {"bonds_to_the_slab_Å": {"Mo1–Si(s)": [2.45, 2.45, 2.46, 2.48, 2.79], "Mo1–Mo(s)": [3.1, 3.25], "C2–Si(s)": [1.9], "N14–Si(s)": [1.76], "N14–Mo(s)": [2.17]}, "own_bonds_Å": {"C2–C5": 1.54, "C5–C6": 1.53, "C5–C10": 1.53, "Mo1–N14": 2.44, "C5–N14": 1.52}, "bader_charge_e": -1.66, "bader_charges_e": {"Mo1": 0.19, "C2": -0.65, "C5": 0.32, "C6": 0.01, "C10": 0.02, "N14": -1.56}, "work_function_eV": {"clean": 4.58, "with_it": 3.92}, "d_band_centre_of_the_bonded_atoms_when_clean_eV": -0.28, "moment_of_the_cell_μB": 0.56, "largest_move_of_a_slab_atom_Å": 0.47, "wavenumbers_cm-1": "41 108 119 140 160 197 220 260 283 289 331 379 444 483 586 641 706 791 872 904 935 973 1020 1069 1129 1185 1225 1346 1364 1394 1401 1419 1424 1439 2865 2895 2954 2966 2972 3006 3007 3011", "structure_Å": "Mo1 0.00 0.00 0.69; C2 4.35 1.05 1.97; H3 4.61 2.10 2.16; H4 4.92 0.40 2.65; C5 2.83 0.82 2.05; C6 2.12 1.96 2.79; H7 2.31 2.93 2.30; H8 1.03 1.80 2.82; H9 2.49 2.01 3.82; C10 2.54 -0.51 2.74; H11 2.92 -0.47 3.78; H12 1.46 -0.73 2.79; H13 3.03 -1.35 2.22; N14 2.32 0.77 0.61; Si(s) 0.05 0.15 -1.76; Mo(s) -0.75 2.57 -1.16; Mo(s) 2.49 -0.62 -1.05; Si(s) -1.56 -1.53 -0.49; Si(s) 1.59 2.02 -0.39; Si(s) -2.21 0.88 0.11; Si(s) 0.74 -2.28 0.17; Si(s) 4.73 0.73 0.13"}}, "notes": ["Another path has a saddle in rev-vdW-DF2, at +0.89 eV from this top."], "doubts": ["Some of these results are doubtful; see the notes after them."], "notes_on_the_results": {"doubts": ["CH3C(CH2)(CH3)N* moves an atom of the slab by 0.76 Å, so it doesn't simply lie on the face as that was cut."]}, "run_times": ["a search for a fragment's poses with the learned potential PET-MAD (98 atoms): 504 s on 16 vCPUs (AMD EPYC).", "a search for a step's saddles with the learned potential PET-MAD (98 atoms): 2,423 s on 16 vCPUs (AMD EPYC).", "rev-vdW-DF2 search for a saddle and its ends in our DFT code, with the learned potential PET-MAD choosing the steps, 2 runs (98 atoms): 345 to 4,083 s each on 16 vCPUs (AMD EPYC, Intel Xeon).", "rev-vdW-DF2 relaxation of a slab in our DFT code (84 atoms): 23 s on 16 vCPUs (AMD EPYC).", "rev-vdW-DF2 single point on a slab in our DFT code, with a search for lower electronic states, 3 runs (84 to 98 atoms): 16 to 311 s each on 16 vCPUs (AMD EPYC).", "r²SCAN+rVV10 single point on a slab in our DFT code, with a search for lower electronic states, 2 runs (84 to 98 atoms): 92 to 292 s each on 16 vCPUs (AMD EPYC).", "optB88-vdW single point on a slab in our DFT code, with a search for lower electronic states, 2 runs (84 to 98 atoms): 29 to 249 s each on 16 vCPUs (AMD EPYC).", "RPBE single point on a slab in our DFT code, with a search for lower electronic states, 2 runs (84 to 98 atoms): 41 to 135 s each on 16 vCPUs (AMD EPYC).", "searches for saddles and their ends with a learned potential, and not DFT (98 atoms): 35 s on one shared H100.", "rev-vdW-DF2 force constants of an adsorbate by finite differences in our DFT code, 3 runs (98 atoms): 578 to 1,728 s each on 16 vCPUs (AMD EPYC, Intel Xeon)."]}